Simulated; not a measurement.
{"material": "amorphous Hf₉₅Y₅ oxide", "family": "amorphous high-κ oxides", "design": {"base": "Hf", "second": "Y", "second_percent": 5, "third": null, "third_percent": 0, "fourth": null, "fourth_percent": 0, "nitrogen": 0}, "nominal_atomic_percent": {"Hf": 31.93, "O": 66.39, "Y": 1.68}, "method": "One cell of this glass, which learned potentials quenched from the melt and DFT then relaxed. One cell's values scatter about the glass's. Springs kept the hot anions from pairing. So fast a quench leaves more disorder than a real glass has, and the composition may really crystallise or unmix. VASP then calculated the cells in r²SCAN+rVV10 at one k-point, without spin. A cell counts as relaxed if no force is over 0.15 eV/Å. A learned potential proposes how the ions follow a strain or a field, and directions in which it slides are pinned. That can leave one cell's modulus a fifth too high. The moduli are Voigt's averages, an upper bound. Neighbours are counted within 1.32 times the cation's usual distance to its three nearest anions, and their means are over the cations. The mean bond length averages each kind of bond's median. The formation energy is from the elements' crystals and molecules, whose runs had their own cutoff and k-meshes, with no correction. The electrons' responses are plain r²SCAN's. The spectrum is of independent electrons on a finer mesh, with the empty bands raised by HSE06's shift. Tauc's line is fitted where α is 30,000 to 200,000 per cm, and no gap is given where it ends well below the cells' lowest transitions. The index is at 633 nm, from ε∞ in a finite field, with that spectrum's dispersion.", "check_against_measurements": {"summary": "Against measurements on dense films and bulk glasses of oxides and oxynitrides, this method's mean error, and its root-mean-square error in a change, were: density 1% low and 5% (45 cases); Young's modulus 18% low and 21% (29 cases); index 1% high and 3% (34 cases); dielectric constant κ 3% low and 37% (76 cases); Tauc gap 13% low and 23% (31 cases, and 1 with no value). Over amorphous materials of all sorts, they were 1% high and 2% for 50 bond lengths, and 1% high and 13% for 53 coordination numbers. No formation energy or thermal conductivity was compared.", "properties": {"density": {"bar": "met", "least_change_taken_as_resolved": "12%"}, "Young's modulus": {"bar": "missed, with an error in a change of 21% (23% among films), against a bar of 11% and 64% for predicting no change", "least_change_taken_as_resolved": "26%"}, "refractive index": {"bar": "missed, with an error in a change of 4.1% among films, against a bar of 3.5% and 19% for predicting no change", "least_change_taken_as_resolved": "7%"}, "dielectric constant κ": {"bar": "missed, with an error in a change of 37% (45% among films), against a bar of 15% and 90% for predicting no change", "least_change_taken_as_resolved": "57%"}, "Tauc gap": {"bar": "missed, with an error in a change of 23%, against a bar of 9% and 39% for predicting no change", "least_change_taken_as_resolved": "26%"}, "mean bond length": {"bar": "missed, with an error in a change of 2.7% among films, against a bar of 2% and 22% for predicting no change", "least_change_taken_as_resolved": "4%"}, "mean coordination number": {"bar": "missed, with an error in a change of 13% (15% among films), against a bar of 10% and 69% for predicting no change", "least_change_taken_as_resolved": "17%"}}}, "atoms_in_the_cell": {"Hf": 32, "O": 67, "Y": 2}, "density_g_per_cm3": 9.014, "youngs_modulus_gpa": 136.81, "mean_coordination": 6.265, "mean_bond_length_angstrom": 2.106, "formation_energy_ev_per_atom": -3.714, "static_dielectric_constant": 17.864, "refractive_index": 2.066, "tauc_gap_ev": 5.503, "bulk_modulus_gpa": 118.533, "shear_modulus_gpa": 52.312, "electronic_dielectric_constant": 4.144, "hse06_gap_between_levels_at_gamma_ev": 5.383, "failures": [], "structure_from_the_learned_potential": {"cubic_cell_side_angstrom": 10.965, "positions_angstrom": {"Hf": [[2.02, 1.034, 10.426], [5.188, 1.092, 3.842], [6.07, 6.334, 10.872], [10.9, 1.902, 8.241], [9.068, 7.343, 8.693], [8.389, 8.258, 1.169], [4.8, 9.082, 1.172], [1.873, 10.706, 2.482], [7.876, 0.502, 2.084], [3.816, 9.536, 5.273], [9.294, 5.044, 0.557], [7.44, 2.258, 9.593], [9.811, 9.85, 4.593], [8.53, 2.436, 5.08], [0.445, 9.467, 7.439], [6.476, 3.853, 2.12], [1.577, 7.137, 5.436], [3.28, 1.809, 6.761], [0.689, 3.546, 5.878], [4.353, 4.342, 5.27], [4.707, 6.993, 7.52], [9.397, 5.605, 3.794], [4.338, 3.93, 9.455], [1.62, 4.431, 0.269], [8.237, 10.715, 7.34], [4.889, 1.485, 0.639], [6.75, 8.461, 4.497], [10.453, 2.412, 2.497], [1.027, 5.702, 8.335], [4.841, 10.622, 8.665], [7.575, 5.136, 7.09], [10.032, 10.598, 10.6]], "O": [[0.59, 10.928, 9.001], [0.619, 5.511, 6.258], [2.557, 3.221, 5.329], [9.333, 9.419, 8.631], [2.591, 5.102, 9.576], [9.867, 2.656, 6.627], [2.202, 9.132, 6.538], [1.103, 1.539, 2.94], [8.63, 4.022, 2.457], [3.32, 0.078, 3.959], [8.091, 6.949, 4.367], [3.15, 0.953, 8.756], [10.176, 10.836, 6.443], [2.801, 8.952, 1.661], [4.241, 0.015, 6.694], [9.114, 1.12, 9.026], [10.942, 3.994, 1.397], [5.464, 8.186, 2.938], [10.398, 3.585, 4.25], [8.093, 9.432, 5.761], [10.816, 8.467, 5.699], [2.736, 6.6, 7.316], [5.766, 10.94, 1.994], [0.09, 5.507, 10.298], [5.363, 2.092, 9.676], [0.266, 6.528, 3.89], [0.635, 2.39, 10.151], [0.827, 10.775, 0.603], [9.605, 6.665, 1.967], [7.072, 2.038, 3.471], [9.434, 5.596, 7.858], [4.712, 8.687, 8.513], [5.152, 8.035, 5.761], [2.104, 5.833, 1.578], [4.666, 10.519, 10.658], [5.245, 5.764, 9.085], [7.21, 5.719, 1.446], [0.816, 3.729, 7.968], [3.045, 5.751, 4.745], [1.296, 1.535, 6.748], [9.34, 0.914, 3.784], [9.563, 1.197, 1.129], [6.561, 8.306, 0.325], [0.263, 9.561, 3.149], [7.303, 7.093, 7.773], [8.194, 10.215, 0.482], [5.761, 10.294, 4.619], [8.401, 6.721, 10.462], [8.115, 4.426, 5.269], [4.88, 2.332, 5.345], [3.077, 0.733, 1.194], [0.237, 7.647, 8.323], [5.603, 5.438, 6.394], [8.251, 9.427, 3.012], [3.134, 2.898, 10.875], [8.522, 3.678, 10.434], [6.964, 1.952, 0.77], [7.072, 3.606, 8.193], [5.465, 4.304, 0.316], [7.593, 1.271, 6.266], [3.963, 3.512, 7.545], [2.716, 8.199, 4.122], [5.294, 4.827, 3.489], [6.755, 0.119, 8.636], [4.809, 2.499, 2.363], [10.2, 8.674, 0.363], [4.454, 7.063, 0.718]], "Y": [[0.744, 7.632, 1.96], [3.853, 6.551, 2.856]]}}, "structure_relaxed_by_dft": {"cubic_cell_side_angstrom": 10.864, "positions_angstrom": {"Hf": [[2.095, 0.898, 10.35], [5.089, 1.132, 3.763], [6.029, 6.271, 10.787], [0.002, 1.864, 8.185], [9.043, 7.25, 8.717], [8.251, 8.104, 1.171], [4.701, 9.012, 1.061], [1.831, 10.577, 2.529], [7.776, 0.461, 2.06], [3.793, 9.471, 5.218], [9.392, 4.912, 0.475], [7.399, 2.18, 9.514], [9.684, 9.738, 4.554], [8.379, 2.389, 5.109], [0.444, 9.368, 7.384], [6.434, 3.901, 2.142], [1.553, 7.085, 5.351], [3.216, 1.78, 6.594], [0.641, 3.499, 5.797], [4.282, 4.353, 5.277], [4.685, 7.023, 7.489], [9.305, 5.55, 3.74], [4.457, 3.864, 9.231], [1.747, 4.29, 0.242], [8.156, 10.582, 7.318], [4.824, 1.549, 0.626], [6.68, 8.398, 4.417], [10.325, 2.359, 2.504], [1.112, 5.636, 8.243], [4.801, 10.666, 8.583], [7.481, 5.121, 7.082], [9.938, 10.453, 10.505]], "O": [[0.645, 10.791, 8.936], [0.611, 5.463, 6.195], [2.502, 3.216, 5.198], [9.293, 9.315, 8.565], [2.671, 4.998, 9.453], [9.742, 2.639, 6.625], [2.213, 9.072, 6.494], [0.969, 1.421, 3.13], [8.572, 4.015, 2.304], [3.242, 0.167, 4.025], [8.077, 6.932, 4.382], [3.059, 1.044, 8.549], [10.06, 10.732, 6.399], [2.742, 8.874, 1.606], [4.296, 0.039, 6.616], [9.089, 1.069, 8.964], [0.109, 3.867, 1.392], [5.365, 8.196, 2.858], [10.199, 3.559, 4.214], [7.967, 9.368, 5.713], [10.706, 8.371, 5.666], [2.742, 6.558, 7.232], [5.651, 10.856, 1.892], [0.2, 5.442, 10.213], [5.322, 1.939, 9.493], [0.273, 6.452, 3.806], [0.759, 2.33, 10.097], [0.826, 10.597, 0.627], [9.507, 6.53, 1.903], [7.008, 2.063, 3.418], [9.352, 5.515, 7.843], [4.677, 8.712, 8.484], [5.122, 7.988, 5.698], [2.149, 5.726, 1.551], [4.221, 10.537, 10.525], [5.187, 5.768, 8.999], [6.911, 5.894, 1.691], [0.876, 3.667, 7.879], [3.001, 5.752, 4.674], [1.23, 1.502, 6.582], [9.169, 0.863, 3.802], [9.478, 1.14, 1.135], [6.477, 8.274, 0.218], [0.19, 9.406, 3.088], [7.283, 7.082, 7.758], [8.125, 10.07, 0.493], [5.737, 10.253, 4.503], [8.256, 6.508, 10.419], [7.973, 4.38, 5.244], [4.856, 2.357, 5.266], [2.972, 0.877, 1.355], [0.283, 7.55, 8.279], [5.565, 5.466, 6.365], [8.13, 9.306, 2.977], [3.255, 2.838, 10.715], [8.612, 3.553, 10.256], [6.924, 1.894, 0.7], [6.803, 3.685, 8.283], [5.589, 4.199, 0.24], [7.439, 1.317, 6.391], [3.912, 3.511, 7.364], [2.666, 8.204, 4.046], [5.242, 4.805, 3.525], [6.765, 0.027, 8.722], [4.776, 2.579, 2.321], [10.047, 8.462, 0.245], [4.364, 7.021, 0.631]], "Y": [[0.753, 7.519, 1.851], [3.866, 6.497, 2.802]]}}, "run_times": ["melt and quench on the learned potential PET-MAD-S 1.6 (with VASP's single points, to correct its pressure), 5 runs (101 atoms): 8,477 to 12,310 s each on 4 vCPUs (AMD EPYC).", "r²SCAN+rVV10 relaxation in VASP, 6 runs (99 to 101 atoms): 269 to 2,681 s each on 16 vCPUs (AMD EPYC, Intel Xeon).", "r²SCAN response to a field in VASP, 4 runs (101 atoms): 1,623 to 1,997 s each on 16 vCPUs (AMD EPYC).", "r²SCAN+rVV10 force constants in VASP, 4 runs (101 atoms): 537 to 1,081 s each on 16 vCPUs (AMD EPYC, Intel Xeon).", "r²SCAN+rVV10 elastic constants in VASP, 6 runs (99 to 101 atoms): 896 to 1,448 s each on 16 vCPUs (AMD EPYC, Intel Xeon).", "HSE06 levels in VASP, 4 runs (101 atoms): 305 to 379 s each on 16 vCPUs (AMD EPYC).", "r²SCAN optical spectrum in VASP, 4 runs (101 atoms): 594 to 1,017 s each on 16 vCPUs (AMD EPYC).", "melt and quench on the learned potential PET-MAD-S 1.6 (99 atoms): 3,084 s on 4 vCPUs (Intel Xeon)."]}